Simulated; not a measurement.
{"formula": "BaGe2", "space_group": "Pnma", "property": "point defect", "of": {"defect": "As on Ge's site", "site": ["Ge", "4c", 0.1955, 0.25, 0.4608]}, "method": {"name": "r²SCAN supercell at one k-point, searched from several starting structures in PBEsol, corrected for its size, and set against HSE06's band edges", "program": "VASP 6.6.1, with our DFT code for the band edges and the permittivity, and pydefect 0.10.1 for the correction", "known_error": "Twenty donors' levels were 0.15 eV from measured ones on average, but the seven deeper than 0.1 eV were 0.4 off and the worst 1.4; formation energies were 0.5 eV off for Schottky and Frenkel pairs, nearly all in halides, and a like calculation of neutral oxygen vacancies was 0.8 eV off."}, "notes": ["Only the nearest neighbours are listed, so longer bonds may be left out."], "values": {"host_band_gap_eV": 0.99, "stable_charges": null, "transition_levels": [{"charges": "+1/-1", "above_valence_band_eV": null, "below_conduction_band_eV": null}], "formation_energy_with_fermi_level_at_valence_band_top_eV": {"+1": -0.07, "0": 0.82, "-1": 1.69}, "formation_energy_with_fermi_level_in_mid_gap_eV": 0.43, "growth_for_these_energies": {"favours_the_defect": "most", "chemical_potentials_from_elements_at_0_K_eV": {"As": -0.85, "Ge": 0.0}, "in_equilibrium_with": ["elemental Ge", "solid Ba₂GeAs₂ from the Materials Project"]}}, "structure": {"cell": {"a": 9.181, "b": 6.844, "c": 11.704}, "sites": [["Ba", "4c", 0.0137, 0.25, 0.1918], ["Ba", "4c", 0.3457, 0.25, 0.9057], ["Ge", "4c", 0.1955, 0.25, 0.4608], ["Ge", "4c", 0.422, 0.25, 0.5908], ["Ge", "8d", 0.1933, 0.0647, 0.6482]], "relaxed_in": "r²SCAN", "starting_structure": "a calculated one from the Materials Project"}, "ground_state": {"method": "r²SCAN", "program": "our DFT code", "energy_above_hull_meV_per_atom": 0, "magnetic_order": "none"}, "notes_on_the_results": {"notes": ["Charges from +1 to −1 were calculated, in a supercell of 48 atoms whose images lie 11.5 Å apart. There, at one mean-value k-point, away from Γ, VASP relaxed 14 defect structures with PBEsol, and then, with r²SCAN, the best at each charge that the defect held. A relaxation stops, often at its first step in the second functional, once it is predicted to gain under 4 meV more in the first or 8 meV in the second, and that gain is counted. One that runs out of steps may have up to 50 meV left. The size correction (after Kumagai and Oba) uses a static permittivity of 18.2 to 19.6 by axis. Of three sites it is on the one that is lowest at a charge of +1, by 0.08 and 0.12 eV in PBEsol. Its other charges were started only there, and on another site its levels may differ.", "Aligned by the mean electrostatic potential, HSE06's valence-band top lies 0.11 eV below r²SCAN's, and its conduction-band bottom 0.08 eV above r²SCAN's, whose gap is 0.80 eV with the supercell's settings. Unless it is said below, a deep level stays put while those edges move, so its depth changes by that edge's shift.", "At a charge of +1, it has 3 Ge at 2.51 to 2.59 Å, where Ge had 3 Ge at 2.53 to 2.58 Å. At a charge of −1, it has 2 Ge at 2.54 to 2.60 Å, where Ge had 3 Ge at 2.53 to 2.58 Å (of which 1 Ge is now 3.24 Å away), and lies 0.3 Å off the site.", "This method gives each carrier all of its band edge's move from r²SCAN to HSE06, or none of it, though a carrier may really take a part. Carriers in a wide orbital are given all of it, which raises the calculated state by 0.1 eV at a charge of 0, and may be too much. That leaves the list of stable charges and the level (+1/−1) unsettled.", "These numbers aren't settled, and are only for information. The charges that came out stable are +1 and −1. Counted from the valence-band top, the runs put the level (+1/−1) at 0.88 eV.", "With the Fermi level less than 0.07 eV above the valence-band top its energy is below zero, so it would form until it had pushed the Fermi level back.", "The remaining notes are on the crystal's structure and ground state.", "At its size, the gap in r²SCAN is typically 20 to 40% too narrow, by our tests, and can be under half the real one."]}, "run_times": {"this_property": ["Our DFT code, r²SCAN single point (24 atoms, 18 k-points): 90 s on 4 vCPUs (AMD EPYC 7R43).", "Our DFT code, HSE06 single point with band energies (24 atoms, 18 k-points, bands at 3 k-points): 4.5 min on 32 vCPUs (AMD EPYC).", "Our DFT code, r²SCAN single point with band energies (24 atoms, 32 k-points, bands at 4 k-points): 45 s on 4 vCPUs (Intel Xeon 6975P-C).", "Our DFT code, r²SCAN DFPT Γ-point phonons, permittivity and Born charges with their ground state (24 atoms, 36 k-points, further k-points of its own for the field's response): 10 min on 16 vCPUs (AMD EPYC).", "pydefect, finite-size charge corrections, 14 runs: 2 s each on 4 vCPUs (AMD EPYC), summing to 28 s.", "Its runs, timed or not, include those on the perfect crystal, and any on an element, but not those behind its hull of competing phases."]}}